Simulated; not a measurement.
{"formula": "SnVO4", "space_group": "I4_1md", "property": "relaxed structure and formation energy", "method": {"name": "r²SCAN+U (U = 1 eV on V)", "program": "dft", "known_error": "On oxides and halides with a U in our tests, it missed measured formation enthalpies by 0.03 eV per atom and volumes by 1% on average. Its competing phases and elements may have used any of our builds. Put on one zero, their energies agreed within 0.13 meV per atom in nine of ten, but about one magnetic run in fifty ended in another state."}, "notes": ["A learned potential took the relaxation's first steps, and DFT finished it. No distortion of lower symmetry was looked for, except any that an order of spins or orbitals brings, so the crystal may be unstable against one.", "The values with spin–orbit coupling rest on a further run, with no atom moved and the spins started along c. All the others leave it out.", "The hull is built from a list of measured and predicted phases of these elements, in the same method. Most of those were relaxed by a learned potential and then loosely by DFT, which in a few left the potential's cell as it was.", "The energies of the metals with a U, and of O₂, F₂ and Cl₂, each have a shift that is fitted to measured formation enthalpies.", "A label such as O1 counts that element's sites, in the structure's order.", "The formation energy is relative to grey Sn, V's fitted energy and O₂'s fitted energy.", "Its gap is called direct or indirect in the zone of the magnetic cell, which is twice as large as the crystal's primitive cell and folds its bands.", "In our tests on six oxides and oxyhalides of Ti or V with one d electron, the gap in r²SCAN with a U was 0.1 to 0.7 eV too narrow in three, but about 0.8 too wide in the three whose measured gaps are only 0.1 to 0.2 eV.", "r²SCAN+U can choose the wrong magnetic order, or give one to a crystal that really has none.", "A U can give moments to a compound with one d electron that really has none, as it does the metal SrVO₃, and VO₂, whose ions really pair."], "caution": "Some of these results are doubtful; see the notes after them.", "structure": {"cell": {"a": 6.512, "c": 6.205}, "sites": [["Sn", "4a", 0, 0, 0], ["V", "4a", 0, 0, 0.4978], ["O", "8b", 0, 0.1907, 0.2625], ["O", "8b", 0, 0.2027, 0.742]], "relaxed_in": "r²SCAN+U (U = 1 eV on V)", "before_relaxation": {"source": "a calculated one from the Alexandria database", "space_group": "I4_1md", "cell": {"a": 6.614, "c": 6.293}, "sites": [["Sn", "4a", 0, 0, 0], ["V", "4a", 0, 0, 0.4986], ["O", "8b", 0, 0.1904, 0.262], ["O", "8b", 0, 0.2005, 0.7409]]}}, "values": {"formation_energy_eV_per_atom": -2.176, "energy_above_hull_meV_per_atom": 40, "band_gap_eV": 1.23, "gap_is_direct": false, "least_direct_gap_eV": 1.24, "density_g_per_cm3": 5.9, "volume_Å3_per_atom": 10.96, "magnetic_order": "antiferromagnetic", "kind_of_order_is_decided_in_this_method": true, "net_moment_μB_per_formula_unit": 0.0, "formation_energy_with_spin_orbit_eV_per_atom": -2.172, "band_gap_with_spin_orbit_eV": 1.22, "dimensions_of_bonding": 3, "is_polar": true, "nearest_neighbours_Å": {"V–O": 1.92, "Sn–O": 2.02}, "neighbours": {"Sn": "6 O (2 at 2.02, 2 at 2.05 and 2 at 2.08 Å) [SnO₆ octahedron, angles 75 to 103°]", "V": "6 O (2 at 1.92, 2 at 1.94 and 2 at 2.01 Å) [VO₆ octahedron, angles 81 to 99°]", "O1": "1 V at 1.92 Å and 2 Sn at 2.02 and 2.05 Å", "O2": "2 V at 1.94 and 2.01 Å and 1 Sn at 2.08 Å"}, "shortest_distances_of_other_pairs_Å": {"Sn–V": 3.09, "Sn–Sn": 3.61, "V–V": 3.61}, "lowest_mixture_of_other_formulas": [{"formula": "SnO2", "space_group": "P4_2/mnm", "share_of_atoms": 0.5, "formation_energy_eV_per_atom": -1.968, "structure_is_from": "the Materials Project"}, {"formula": "VO2", "space_group": "P2_1/c", "share_of_atoms": 0.5, "formation_energy_eV_per_atom": -2.465, "structure_is_from": "our own calculations"}], "energy_above_that_mixture_meV_per_atom": 40}, "notes_on_the_results": {"notes": ["Through its 6 O, Sn shares edges with 2 V, and corners with 4 Sn (Sn–O–Sn 125°) and 4 V. Through its 6 O, V shares edges with 2 Sn, and corners with 4 Sn and 4 V (V–O–V 132°).", "Another structure of this formula, one from the Materials Project in space group Cmmm, lies 13 meV per atom below the crystal. That structure has a formation energy of −2.189 eV per atom and 10.9 Å³ per atom, and is listed with 6 atoms in its primitive cell. On its own mesh of k-points, that structure's gap is 1.2 eV in r²SCAN+U (a full calculation may find another magnetic order, and a gap that differs by about 1 eV).", "Occupations of the d shells' natural orbitals, out of 1 for each spin, with U = 1 eV on V: V, majority 0.98, 0.36, 0.30, 0.23, 0.22 and minority 0.30, 0.29, 0.17 × 2, 0.08.", "The electrons with a U may settle in several states, and this is the lowest that a search found in this cell."]}, "run_times": {"relaxation_and_ground_state": ["The learned potential PET-OMat, first guess at the structure, which DFT may not use (12 atoms): 10 s on 4 vCPUs (AMD EPYC).", "r²SCAN+U single point, 13 runs: from 7 s (12 atoms, 4×4×4 k-mesh, light settings) to 26 s (12 atoms, 360 k-points, spin-polarised) on 4 vCPUs (AMD EPYC), summing to 3.7 min.", "r²SCAN+U single point, 2 runs (spin-polarised): 26 s (48 atoms, 16 k-points, light settings) and 26 s (24 atoms, 180 k-points) on 16 vCPUs (AMD EPYC).", "r²SCAN+U search for the lowest filling of the orbitals, 2 runs (spin-polarised, light settings): 14 s (24 atoms, 16 k-points) and 16 s (12 atoms, 3×3×3 k-mesh) on 4 vCPUs (AMD EPYC).", "r²SCAN+U relaxation (12 atoms, 4×4×4 k-mesh, spin-polarised, 6 steps): 24 s on 4 vCPUs (AMD EPYC).", "r²SCAN+U single point with band energies, 3 runs (24 atoms, spin-polarised): from 13 s (30 k-points, bands at 13 k-points) to 55 s (180 k-points, bands at 88 k-points) on 16 vCPUs (AMD EPYC), summing to 1.8 min.", "r²SCAN+U+SOC single point with band energies (24 atoms, 30 k-points, bands at 13 k-points): 90 s on 16 vCPUs (AMD EPYC).", "Together these used 86 vCPU-minutes."]}}